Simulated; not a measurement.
{"formula": "BaInAmO4", "space_group": "P2_1/c", "property": "relaxed structure and formation energy", "method": {"name": "r²SCAN", "program": "dft", "known_error": "On compounds of Pa to Cm in our tests, with or without rVV10, it missed over 50 measured formation enthalpies by 0.07 to 0.08 eV per atom and 147 volumes by 2.2% on average."}, "notes": ["DFT took every step of the relaxation. No distortion of lower symmetry was looked for, except any that an order of spins or orbitals brings, so the crystal may be unstable against one.", "The values with spin–orbit coupling rest on a further run, with no atom moved and the spins started along c. All the others leave it out. With Pa to Cm we haven't tested the coupling's effect on the formation energy against measurement, and it can differ much between functionals and between programs.", "The hull is built from a list of measured and predicted phases of these elements, in the same method. Most of those were relaxed by a learned potential and then loosely by DFT, which in a few left the potential's cell as it was.", "In our tests the cohesive energies of Th to Cm missed by up to 1 eV per atom.", "The density takes Am's mass number as 243.", "A label such as O1 counts that element's sites, in the structure's order.", "Our list of phases has no other structure of this formula, so none was compared.", "Nearly all the compounds of Am from which the hull is built are copies of like elements' compounds, so a missing competing phase is likelier than usual.", "A partly filled 5f shell has several states in r²SCAN, and a calculation can end in one that is up to 0.1 eV per atom above the lowest, with another gap and another ranking of the magnetic orders. In our tests against measurement, r²SCAN bound trivalent americium too weakly, by about 0.8 eV for each Am atom, and tetravalent by 0.4. So it can make americium divalent where it really isn't.", "The moments on americium are the spins alone, without the orbital moment. In trivalent americium, the usual kind, the orbital moment cancels the spin, so americium may really have no moment.", "Americium has no stable isotope, so this crystal is radioactive.", "r²SCAN can choose the wrong magnetic order, or give one to a crystal that really has none."], "caution": "Some of these results are doubtful; see the notes after them.", "structure": {"cell": {"a": 9.07, "b": 6.042, "c": 8.332, "beta": 103.72}, "sites": [["Ba", "4e", 0.1497, 0.2484, 0.033], ["In", "4e", 0.1692, 0.7441, 0.2933], ["Am", "4e", 0.4552, 0.7429, 0.6052], ["O", "4e", 0.0143, 0.0138, 0.2274], ["O", "4e", 0.1887, 0.6894, 0.0486], ["O", "4e", 0.3449, 0.0203, 0.8806], ["O", "4e", 0.3888, 0.5524, 0.829]], "relaxed_in": "r²SCAN", "before_relaxation": {"source": "a guess, made by putting other elements into another crystal's structure, with its cell estimated from like compounds, by learned potentials and a fit to DFT's volumes", "space_group": "P2_1/c", "cell": {"a": 9.117, "b": 6.041, "c": 8.247, "beta": 103.36}, "sites": [["Ba", "4e", 0.1466, 0.2483, 0.0312], ["In", "4e", 0.169, 0.7443, 0.2935], ["Am", "4e", 0.4527, 0.746, 0.6068], ["O", "4e", 0.0123, 0.0111, 0.2285], ["O", "4e", 0.1841, 0.6948, 0.0475], ["O", "4e", 0.3523, 0.0061, 0.874], ["O", "4e", 0.3878, 0.5438, 0.83]]}}, "values": {"formation_energy_eV_per_atom": -2.635, "energy_above_hull_meV_per_atom": 13, "cohesive_energy_eV_per_atom": 5.22, "band_gap_eV": 0.36, "gap_is_direct": true, "least_direct_gap_eV": 0.36, "density_g_per_cm3": 8.37, "volume_Å3_per_atom": 15.84, "magnetic_order": "ferromagnetic", "kind_of_order_is_decided_in_this_method": false, "net_moment_μB_per_formula_unit": 6.0, "formation_energy_with_spin_orbit_eV_per_atom": -2.662, "band_gap_with_spin_orbit_eV": 0.28, "dimensions_of_bonding": 3, "is_polar": false, "nearest_neighbours_Å": {"In–O": 2.11, "Am–O": 2.24, "Ba–O": 2.66}, "neighbours": {"Ba": "10 O at 2.66 to 3.40 Å [1 more O at 3.56 Å]", "In": "6 O at 2.11 to 2.30 Å [InO₆ octahedron, angles 79 to 97°]", "Am": "6 O at 2.24 to 2.56 Å [1 more O at 3.19 Å]", "O1": "2 In at 2.14 and 2.15 Å (165° apart) and 4 Ba at 2.66 to 3.19 Å", "O2": "2 In at 2.11 and 2.13 Å (158° apart), 1 Am at 2.39 Å and 2 Ba at 2.69 and 3.01 Å", "O3": "2 Am at 2.24 and 2.48 Å, 1 In at 2.25 Å and 2 Ba at 2.78 and 3.32 Å", "O4": "1 In at 2.30 Å, 3 Am (1 at 2.33, 1 at 2.39 and 1 at 2.56 Å) and 1 Ba at 3.40 Å"}, "shortest_distances_of_other_pairs_Å": {"In–Am": 3.21, "Ba–In": 3.47, "Am–Am": 3.61, "Ba–Ba": 4.0}, "lowest_mixture_of_other_formulas": [{"formula": "BaAmO3", "space_group": "R-3c", "share_of_atoms": 0.429, "formation_energy_eV_per_atom": -3.08, "structure_is_by_analogy": true}, {"formula": "BaIn2O4", "space_group": "P2_1/m", "share_of_atoms": 0.4, "formation_energy_eV_per_atom": -2.17, "structure_is_from": "OQMD"}, {"formula": "Am2O3", "space_group": "Ia-3", "share_of_atoms": 0.143, "formation_energy_eV_per_atom": -3.215}, {"formula": "In", "share_of_atoms": 0.029}], "energy_above_that_mixture_meV_per_atom": 13}, "notes_on_the_results": {"notes": ["Through its 10 O, Ba shares faces with 4 Ba, 5 In and 1 Am, edges with 1 In and 1 Am, and corners with 6 Ba and 5 Am. Through its 6 O, In shares faces with 5 Ba and 1 Am, edges with 1 Ba and 1 Am, and corners with 4 In (In–O–In 158 to 165°) and 2 Am. Through its 6 O, Am shares faces with 1 Ba and 1 In, edges with 1 Ba, 1 In and 2 Am, and corners with 5 Ba, 2 In and 4 Am (Am–O–Am 109 to 115°).", "The formation energy is relative to bcc Ba, tetragonal In, distorted double hcp Am (antiferromagnetic in r²SCAN, unlike the real metal) and O₂ molecules.", "The relaxed crystal is itself among the listed phases, one built by analogy with a form of BaNdInO₄.", "The magnetic order is undecided, since the lowest states are too close to rank with confidence.", "The band gap is direct, at Γ. Both edges of the gap belong to the majority spin. r²SCAN puts the filled 5f levels of americium too high and the empty ones too low, so the real gap may be much wider than r²SCAN's, as it was by 1.5 to 2 eV in our tests of three dioxides.", "Spin–orbit coupling changes the gap by at most a third, and on average narrows the direct gaps by under a third of the least one, so the bands are taken not to be inverted by it."]}, "run_times": {"relaxation_and_ground_state": ["r²SCAN single point, 23 runs (spin-polarised): from 34 s (56 atoms, 24 k-points, light settings) to 8.5 min (112 atoms, 12 k-points, light settings) on 16 vCPUs, summing to 55 min.", "r²SCAN relaxation (28 atoms, 48 k-points, spin-polarised, 9 steps): 8.0 min on 16 vCPUs (Intel Xeon).", "r²SCAN single point with band energies, 3 runs (28 atoms, spin-polarised): from 72 s (24 k-points, bands at 18 k-points) to 4.2 min (96 k-points, bands at 113 k-points) on 16 vCPUs (Intel Xeon), summing to 7.8 min.", "r²SCAN+SOC single point with band energies, 2 runs (28 atoms, 24 k-points): 12 min (bands at 18 k-points) and 19 min (with a search for the band edges over many further k-points) on 16 vCPUs.", "Together these used 27 vCPU-hours."]}}